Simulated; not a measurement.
{"formula": "CoRh2Te6", "space_group": "C2/m", "property": "optical response and colour of a metal", "method": {"name": "r²SCAN+rVV10", "program": "dft", "known_error": "In our tests on 21 metals, its reflectance near 633 nm missed the measured one by 4 percentage points in the median, but by 19 to 28 in copper, TiN and AuAl₂, and in an earlier test by 38 in VN."}, "notes": ["The spectrum is that of independent particles, without local fields or spin–orbit coupling. The free electrons' damping isn't calculated, but taken as 0.1 eV. The transitions between bands are smeared by 0.1 eV, and their lifetimes, which would smooth peaks and dips, are left out.", "A reflectance is a flat surface's at normal incidence, and the colour is that of its mirror reflection in daylight. They and ε are means over polarisations. The film is free-standing and has that mean ε, and the sunlight is AM1.5G. The sphere is far smaller than the wavelength, and a value for a range is a mean over photon energy. The dip is the lowest clear local minimum from 390 to 750 nm, and its place is only rough.", "Local fields would change ε most for light polarised perpendicular to its layers.", "The lowest plasmon is taken as the first energy at which ε₁ rises through zero with an ε₂ under 2, or under 5 if that zero is sharp. The strongest peak of energy loss can lie far higher. Over 8 eV ε₁ often grazes zero, so the plasmon can be many eV wide, and another zero could have counted. Its energy hasn't been tested against measurement."], "caution": "The crystal's structure or ground state is in some doubt; see the notes after the results.", "structure": {"cell": {"a": 12.842, "b": 3.852, "c": 8.637, "beta": 97.1}, "sites": [["Co", "2a", 0, 0, 0], ["Rh", "4i", 0.3362, 0, 0.6693], ["Te", "4i", 0.0227, 0, 0.2965], ["Te", "4i", 0.3058, 0, 0.3601], ["Te", "4i", 0.368, 0, -0.0232]], "relaxed_in": "r²SCAN+rVV10", "starting_structure": "a calculated one from the Alexandria database"}, "values": {"unscreened_plasma_energy_of_free_electrons_eV": 4.49, "least_unscreened_plasma_energy_over_polarisations_eV": 3.53, "polarisation_of_plasmon_and_onset": "in the direction in which the crystal conducts best", "lowest_plasmon_eV": 19.02, "interband_onset_eV": null, "reflectance_percent": {"450 nm": 54, "550 nm": 55, "633 nm": 53, "650 nm": 52}, "permittivity_at_633_nm": {"ε1": 1.9, "ε2": 20}, "dip_in_reflectance": {"wavelength_nm": 690, "reflectance_percent": 52}, "interband_ε2": {"0.5 eV": 38, "0.75 eV": 26, "1 eV": 22, "1.25 eV": 21, "1.5 eV": 20, "2 eV": 20, "3 eV": 12, "5 eV": 5.6}, "colour_CIELAB": {"L*": 79, "a*": -2, "b*": 1, "C*": 3}, "sunlight_absorbed_by_an_opaque_piece_percent": 42, "daylight_through_a_10_nm_film_percent": 22, "width_of_hyperbolic_range_eV": 0.0, "absorption_of_a_small_sphere_in_water_um2_per_um3": {"400 to 700 nm": 16, "700 to 1350 nm": 6.2}, "mean_interband_ε2_from_800_to_2500_nm": 24}, "ground_state": {"method": "r²SCAN+rVV10", "program": "dft", "energy_above_hull_meV_per_atom": 36, "magnetic_order": "none"}, "notes_on_the_results": {"notes": ["The free electrons' plasma energy is 4.49 eV (5.1 along b, 4.7 at 28° from c and 3.5 at 21° from a). The plasmon is given for light polarised in the direction in which the crystal conducts best. That polarisation's ε₁ first rises through zero at 1.75 eV, but with an ε₂ of 19 that is too damped to count as a plasmon. The lowest zero that is sharp, or has little loss, is the plasmon at 19.02 eV.", "For light polarised in the direction in which the crystal conducts best, the ε₂ of the transitions between bands is already over 1 at 0.3 eV, the lowest energy that is looked at, so no onset is given. A clear window, in which it stays under 1 just above the plasmon, is looked for only where the plasmon lies under 5 eV.", "At 633 nm, by axis, ε is −1.3 + 22i at 38° from c, −0.05 + 22i along b and 6.9 + 17i at 31° from a. Depending on the polarisation, the reflectance runs from 47 to 56%, a contrast of 10 points by the unrounded values.", "The absorption of a small sphere of it in water has no strong, clear peak between 0.5 and 5 eV, but rises to 80 μm² per μm³ by 5 eV. The sphere's plasmon needs ε₁ near −3.5 and a small ε₂.", "From 0.93 eV to 2.81 eV, ε₁ is negative for one polarisation and positive for another, and that is the widest of several such stretches. But to count as hyperbolic it has to be larger in size than ε₂ in both, and no such range is 0.05 eV wide. Within that stretch it comes nearest at 1.18 eV, where ε is −9.5 + 26i along b and 5.8 + 15i at 32° from a.", "The remaining notes are on the crystal's structure and ground state.", "The crystal's relaxation moved far from the starting structure."]}, "run_times": {"this_property": ["r²SCAN+rVV10 single point with independent-particle optics (9 atoms, 324 k-points, 150 bands, k·p interpolation between the k-points): 53 s on 16 vCPUs (AMD EPYC)."]}}